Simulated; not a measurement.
{"title": "Next cycle's ligand exchange, on α-cristobalite SiO₂(101) with 4.9 single silanols per nm²: first AlMe₃ monomer binds at O–H and loses Me as CH₄; then H₂O replaces the grafted group's Me with OH, releasing CH₄ (twice); and in this step SiMe₃(NMe₂) binds at the grafted group's O–H and loses NMe₂ as HNMe₂", "sort": "next cycle's ligand exchange", "process": "Steps of this sort occur in an inhibitor's adsorption for area-selective deposition. These molecules and this surface are one of many combinations that were calculated for comparison, and need not be a working process.", "equation": "Al–O–H* + SiMe₃(NMe₂) → Al–O–SiMe₃* + HNMe₂", "notation": "A star marks what is bound to the surface. The atoms before a grafted atom count the surface's hydrogens that its ligands have taken, and it may be bonded to more. Me is methyl and NMe₂ is dimethylamido.", "surface": "α-cristobalite SiO₂(101) with 4.9 single silanols per nm², carrying the product of O–H* + AlMe₃ → O–AlMe₂* + CH₄, and then of O–AlMe₂* + H₂O → O–AlMe(OH)* + CH₄, and then of O–AlMe(OH)* + H₂O → O–Al(OH)₂* + CH₄. Its Al atom is bonded to one O and one OH of the face's own", "molecules": ["AlMe₃, trimethylaluminium (TMA)", "H₂O, water", "SiMe₃(NMe₂), (dimethylamino)trimethylsilane (DMATMS)", "HNMe₂, dimethylamine"], "series": [{"series": "on α-cristobalite SiO₂(101) with 4.9 single silanols per nm²: first AlMe₃ monomer binds at O–H and loses Me as CH₄; then H₂O replaces the grafted group's Me with OH, releasing CH₄ (twice); and in this step a precursor of Si binds at the grafted group's O–H and loses NMe₂ as HNMe₂", "what_changes": "the rest of the precursor", "here": "SiMe₃(NMe₂)"}, {"series": "on α-cristobalite SiO₂(101) with 4.9 single silanols per nm², at a grafted M–OH: SiMe₃(NMe₂) binds at O–H and loses NMe₂ as HNMe₂", "what_changes": "the hydroxide or amide that is grafted beneath", "here": "Al(OH)₂"}], "method": {"slab": "The slab was cut from the bulk crystal, with two sheets of tetrahedra. Its lowest layers are held at the bulk's places, and their cut bonds are capped with H. Its top was annealed with the learned potential PET-MAD-S 1.6, and r²SCAN+rVV10 then chose among several forms. The cell has r²SCAN+rVV10's own lattice constants. For this record DFT relaxed all but the 40 held atoms of the slab's 116 (AlSi₃₂H₁₇O₆₆), in a periodic cell of 12.86 by 12.86 Å at 99° (1.63 nm²) that is 27.5 Å high. Any DFT that went into making the slab beforehand, as for its lattice constants, was done in our DFT code, another plane-wave PAW code.", "dft": "Plane-wave PAW DFT in VASP 6.6.1, with a cutoff of 500 eV, the Γ point alone, Gaussian smearing of 0.01 eV and a dipole correction. Each gas is one molecule in a box, at the same cutoff. The PAW datasets are VASP's Al, C_GW_new, H_GW, N_GW_new, O_GW_new and Si, whose projectors are applied in real space on slabs. Structures were converged on r²SCAN+rVV10's own forces, to 0.03 eV/Å unless a doubt says otherwise, by our optimiser, in which a learned potential only chooses the next point. Each energy is then a single point from a fresh start, with its total moment held at a whole number. Where a closed shell on a slab had orbitals that polarise easily, or a narrow gap, a start with opposed moments was tried too, and a triplet if that won, if the gap was narrow or, in r²SCAN+rVV10, if one atom had filled and empty levels close together. A molecule with a small gap was tried at other total moments. Other methods began from r²SCAN+rVV10's moments, and on a slab kept an open shell's total. The lowest state is given, and that search can miss a lower one. The values in HSE06-D3(BJ), rev-vdW-DF2 and RPBE are such single points on r²SCAN+rVV10's structures, and not those methods' own minima or saddles. RPBE has no dispersion term, so can put a state that dispersion binds, as it does a large adsorbed molecule, far too high. Short launches in RPBE start each run, seed its spins, and print the charges of r²SCAN+rVV10's orbitals, which they then hold still. Their energies and forces, of which VASP can warn, aren't used.", "search": "Paths were searched with the potential PET-MAD (PET-MAD-S 1.6, learned from r²SCAN without spin), with D3(BJ) added. From 5 choices of reacting atoms it relaxed 285 poses with the bonds half made, tried to climb from 36 of them to saddles, and drove the bonds from 20 other starts, and found 27 paths, repeats included. The choices were of these sorts: at an OH bonded to one Al, with that group's own hydrogen; at an OH bonded to one Al, whose proton is passed on by an OH bonded to one Si; at an OH bonded to one Al, whose proton is passed on by an OH bonded to one Al and one Si; at an OH bonded to one Al, whose proton is passed on by an OH bonded to one Al. A second learned potential made 165 further searches for saddles and relaxed 200 poses of the adsorbed gas. 9 of the lowest paths were then tried in DFT. The record gives one that runs downhill from the gas if there is one, and otherwise the lowest, preferring those without side reactions. Each saddle has a negative curvature in DFT, and was followed down on both sides. A lower path, or another reaction altogether, may exist. Any barrier between the gas and the path's start wasn't searched for in DFT.", "clusters": "A value “on a cluster” is the slab's in HSE06-D3(BJ), plus the named method's less HSE06-D3(BJ)'s on C5H26AlNO5Si3, which is cut from each structure around the reacting atoms, with H on its 7 cut bonds. A gas is its own cluster. Those runs are PySCF's, all-electron and scalar-relativistic (X2C), with density fitting and no counterpoise correction. The functionals are in x2c-TZVPPall with added diffuse functions, and the VV10 and rVV10 terms are evaluated on densities that were converged without them. Whatever the cluster leaves out, such as most of a molecule's binding by dispersion, stays the hybrid's. As a test of the cut, the change from r²SCAN+rVV10 to HSE06-D3(BJ) in the reaction energy differs by 0.04 eV between cluster and slab, or 5% of that value. In six other cases, ωB97M-V's values on a cluster lay a mean 0.07 eV (6%) from its values on the whole slab in our DFT code, mostly binding more, and 0.19 eV (25%) for one adsorption.", "zero_point_terms": "They are harmonic, from the vibrations of 13 atoms at and around the reacting bonds, with all the others held. Each is for r²SCAN+rVV10's own states, and needn't suit a method whose value is between others. None is given for a value whose free molecule isn't wholly among those atoms. DFT's are from central differences of 0.03 Å, which soften the turning of an X–H, so that a free H₂'s or HF's reads up to about 200i cm⁻¹. "}, "known_errors": ["This sort of step missed our check against measurements. Against 4 measured apparent activation energies, of silanes with silica's OH and of water with Al–CH₃, with zero-point terms added, r²SCAN+rVV10 was off by 0.27 eV on average (31% of their mean size), and too low in 2. On the same structures the error was 0.26 eV (30%) in HSE06-D3(BJ), 0.28 eV (33%) in rev-vdW-DF2, 0.48 eV (56%) in RPBE. Of 5 differences over 0.3 eV between those cases, r²SCAN+rVV10 had the right sign in 3, and was off by 0.45 eV (55%) on average. One reference was measured in supercritical CO₂, and one is our slope through two measured rates. No barrier of a metal precursor, or on a nitride, was checked. As a rough test of energies, one molecule's ligand exchanges in r²SCAN+rVV10 released this share of a whole cycle's measured heat, which includes the film's condensation: 72% for Al₂O₃. These checks, and any counts of repeated searches, are from calculations in our DFT code, another code. On our DFT code's structures for 81 cases, VASP's barriers and energies differed from that code's by a mean 0.016 eV in r²SCAN+rVV10 (1.4% of their mean size), by 0.009 eV or less in HSE06-D3(BJ) and RPBE (under 1%), and by 0.031 eV in rev-vdW-DF2 (3%). In the 38 quickest of 64 cases that were repeated whole, r²SCAN+rVV10's values differed by a median 0.013 eV (1%). But three of those searches ended with another path or site, and had values up to fourfold, or 1.5 eV, apart.", "In 97 random steps of this kind, searched with one potential, a second search with twice the tries found a path more than 0.1 eV lower, or one with no barrier, in 16, where barriers averaged 0.9 eV. Three slower ones hadn't ended, and neither search can find a mechanism that wasn't among its routes.", "In our DFT code, a finer k-mesh moved barriers and reaction energies by under 0.01 eV on average (under 1%), and by 0.17 eV at most.", "Energies are electronic ones, extrapolated to no smearing, with no zero-point, thermal or entropy terms and no spin–orbit coupling. They hold for this slab and coverage, and the slab's size wasn't varied for this case."], "doubts": ["Some of these results are doubtful; see the notes after them."], "reacting_bonds": {"site_and_mechanism": "at an OH bonded to one Al, whose proton is passed on by an OH bonded to one Si", "bonds_to_form": ["H107–N131", "Si117–O111", "H113–O104"], "bonds_to_break": ["O104–H107", "O111–H113"], "bonds_free_to_break_or_stay": ["Si117–N131"]}, "outcome": "One saddle was found on the path.", "values": [{"quantity": "barrier, for a later part of the step", "definition": "The energy of the saddle less that of the adsorbed complex. The path itself starts 0.88 eV above the latter, and no barrier between those two was calculated.", "eV": {"HSE06-D3(BJ)": 1.3, "rev-vdW-DF2": 1.12, "RPBE": 1.22, "ωB97M-V on a cluster": 1.29}}, {"quantity": "saddle's energy from the gas, for a later part of the step", "definition": "The energy of the saddle less that of the reactants apart. It's negative where the saddle lies below the gas's level.", "eV": {"r²SCAN+rVV10": -0.05, "HSE06-D3(BJ)": 0.02, "rev-vdW-DF2": -0.03, "RPBE": 1.07, "ωB97M-V on a cluster": -0.02}, "agreement": "The slab's 3 methods with dispersion lie on both sides of zero, and span 0.07 eV. RPBE, without dispersion, has the opposite sign to r²SCAN+rVV10."}, {"quantity": "reverse barrier, for a part of the step", "definition": "The energy of the saddle less that of the path's end.", "eV": {"HSE06-D3(BJ)": 1.13, "rev-vdW-DF2": 0.98, "RPBE": 1.48, "ωB97M-V on a cluster": 1.06}}, {"quantity": "adsorption energy", "definition": "The energy of the adsorbed complex less that of the reactants apart. It's negative where the gas binds. The value includes a change of the surface's own, in which O103–Al110 parted. Only places near the reacting sites were searched.", "eV": {"r²SCAN+rVV10": -1.27, "HSE06-D3(BJ)": -1.28, "rev-vdW-DF2": -1.15, "RPBE": -0.15, "ωB97M-V on a cluster": -1.31}, "agreement": "The slab's 3 methods with dispersion agree on the sign, and span 0.13 eV, or 10% of r²SCAN+rVV10's value. RPBE, without dispersion, has the same sign as r²SCAN+rVV10."}, {"quantity": "reaction energy", "definition": "The energy of the products apart less that of the reactants apart. It's negative where the step releases energy. The surface after was relaxed from this path's end, and may not be in its lowest form.", "eV": {"r²SCAN+rVV10": -0.87, "HSE06-D3(BJ)": -0.9, "rev-vdW-DF2": -0.82, "RPBE": -0.59, "ωB97M-V on a cluster": -0.88}, "agreement": "The slab's 3 methods with dispersion agree on the sign, and span 0.08 eV, or 9% of r²SCAN+rVV10's value. RPBE, without dispersion, has the same sign as r²SCAN+rVV10."}, {"quantity": "reaction energy to the lowest product found", "definition": "The same equation's energy, to the lowest product of a separate search over sites and conformers, which a learned potential proposed and DFT relaxed. No path to that product was calculated. This case's series take this value. Its route or site, before it relaxed: at an OH on Al, with the proton of a neighbour, an OH bonded to one Al and one Si, with the protons on and beside the graft free to move. In it O97 is bonded to H115 and Si73; O103 is bonded to Si81 and Al110; O104 is bonded to H107 and Si82; H107 is bonded to O104; O111 is bonded to H113 and Al110; H113 is bonded to O111; O114 is bonded to H116, Si117 and Al110; H115 is bonded to O97; H116 is bonded to O114; Si117 is bonded to O114, C126, C118 and C122.", "eV": {"r²SCAN+rVV10": -1.33, "HSE06-D3(BJ)": -1.37, "rev-vdW-DF2": -1.27, "RPBE": -0.92}, "agreement": "The slab's 3 methods with dispersion agree on the sign, and span 0.10 eV, or 8% of r²SCAN+rVV10's value. RPBE, without dispersion, has the same sign as r²SCAN+rVV10."}, {"quantity": "reaction energy before anything leaves", "definition": "The energy of the path's end less that of the reactants apart.", "eV": {"r²SCAN+rVV10": -1.1, "HSE06-D3(BJ)": -1.11, "rev-vdW-DF2": -1.01, "RPBE": -0.41, "ωB97M-V on a cluster": -1.08}, "agreement": "The slab's 3 methods with dispersion agree on the sign, and span 0.10 eV, or 9% of r²SCAN+rVV10's value. RPBE, without dispersion, has the same sign as r²SCAN+rVV10."}, {"quantity": "desorption energy of what leaves", "definition": "The energy of the products apart less that of the path's end. It includes the surface's relaxation afterwards, and no barrier to it was searched for.", "eV": {"r²SCAN+rVV10": 0.23, "HSE06-D3(BJ)": 0.21, "rev-vdW-DF2": 0.2, "RPBE": -0.17, "ωB97M-V on a cluster": 0.2}, "agreement": "The slab's 3 methods with dispersion agree on the sign, and span 0.03 eV, or 13% of r²SCAN+rVV10's value. RPBE, without dispersion, has the opposite sign to r²SCAN+rVV10."}], "notes": ["Where two minima follow each other on the path, the saddle between them wasn't located. They can differ in conformation or in bonding.", "In the search for the lowest product the protons around the graft could move. So its bridging O usually keeps an H, with a neighbouring group having lost one instead, and the graft can gain a further bond to the surface. The equation shows neither.", "No rate is given, since the barrier or the vibrations that were calculated don't support one.", "HSE06-D3(BJ)'s exact exchange is on VASP's coarser grid (PRECFOCK = Fast). "], "states": {"about": "All of these are r²SCAN+rVV10's, unless a key names another method. An atom's number is its place in the cell, and a bonded neighbour is any atom within about 1.3 times the sum of the covalent radii, which at a saddle can be a mere contact. Energies count from the surface before the step, with any arriving gas far away. An imaginary wavenumber is from DFT's curvature along a direction that the optimiser's model gave, so its size is roughly a lower limit. Stiff vibrations are the harmonic ones above 1300 cm⁻¹, of the atoms around the reacting bonds alone. A slab's gap and edges are those of the whole thin slab at its k-points, surface states and underside included, so they aren't the material's own. Where a molecule has no bound empty level, its LUMO is a state of its box. The dipole is the whole cell's, and is positive where its positive end is on top. Bader's charges are from VASP's smooth valence density, in basins that critic2 found, and in tests lay up to 0.23 e from those of our DFT code (about 6% of Si's, and 10% of H's). ", "in_order": [{"state": "the surface before the step", "is": "a minimum", "lengths_Å": {"H113–O104": 3.26, "O104–H107": 0.99, "O111–H113": 0.96}, "stiff_vibrations_per_cm": [3240, 3880], "bonded_neighbours_Å": {"O104": "H107 0.99, Si82 1.61", "H107": "O104 0.99", "O111": "H113 0.96, Al110 1.73", "H113": "O111 0.96"}, "bader_charges_e": {"O104": -1.54, "H107": 0.73, "O111": -1.46, "H113": 0.66}, "gap_eV": {"r²SCAN+rVV10": 6.17, "HSE06-D3(BJ)": 7.22}, "band_edges_from_the_vacuum_eV": {"r²SCAN+rVV10": {"highest_filled": -7.56, "lowest_empty": -1.39}, "HSE06-D3(BJ)": {"highest_filled": -8.48, "lowest_empty": -1.26}}, "dipole_e_Å": 0.16}, {"state": "the arriving gas", "is": "a molecule of SiC₅H₁₅N", "lengths_Å": {"Si117–N131": 1.73}, "bonded_neighbours_Å": {"Si117": "N131 1.73, C118 1.87, C122 1.87, C126 1.88", "N131": "C130 1.45, C132 1.45, Si117 1.73"}, "bader_charges_e": {"Si117": 2.87, "N131": -1.52}, "homo_lumo_gap_eV": {"r²SCAN+rVV10": 4.74, "HSE06-D3(BJ)": 5.12}}, {"state": "the adsorbed complex", "is": "a minimum off the path, the lowest that was found with the gas whole, which may lie at another site", "energy_eV": -1.27, "lengths_Å": {"Si117–N131": 1.84, "N131–Al110": 1.98, "C132–Al110": 2.8}, "stiff_vibrations_per_cm": [3665, 3846], "bonded_neighbours_Å": {"Al110": "O98 1.71, O111 1.73, O114 1.77, N131 1.98", "Si117": "N131 1.84, C118 1.85, C126 1.86, C122 1.86", "N131": "C130 1.49, C132 1.50, Si117 1.84, Al110 1.98", "C132": "H136 1.09, H138 1.09, H137 1.09, N131 1.50"}, "bader_charges_e": {"Al110": 2.46, "Si117": 2.82, "N131": -1.56, "C132": 0.35, "sum over the atoms from the gas": 0.07}, "gap_eV": {"r²SCAN+rVV10": 6.35, "HSE06-D3(BJ)": 7.16}, "dipole_e_Å": 0.96, "other_bonds_since_the_reactants": "Al110–N131 formed, and O103–Al110 parted"}, {"state": "the path's start", "is": "a minimum", "energy_eV": -0.39, "lengths_Å": {"H107–N131": 1.07, "Si117–O111": 2.83, "H113–O104": 1.67, "O104–H107": 1.65, "O111–H113": 0.99, "Si117–N131": 1.87}}, {"state": "intermediate 1", "is": "a minimum", "energy_eV": -0.55, "lengths_Å": {"H107–N131": 1.11, "Si117–O111": 4.14, "H113–O104": 1.78, "O104–H107": 1.47, "O111–H113": 0.98, "Si117–N131": 1.84}}, {"state": "the saddle", "is": "a saddle", "energy_eV": -0.05, "lengths_Å": {"H107–N131": 1.02, "Si117–O111": 1.83, "O104–H107": 2.41, "O111–H113": 1.47, "Si117–N131": 2.08}, "angles_deg": {"O104–H107–N131": 125, "Si117–N131–H107": 104, "H113–O111–Si117": 111, "N131–Si117–O111": 79, "H107–O104–H113": 56, "O111–H113–O104": 172}, "stiff_vibrations_per_cm": [1458, 2253, 3483], "bonded_neighbours_Å": {"O104": "H113 1.05, Si82 1.60", "H107": "N131 1.02", "O111": "Al110 1.72, Si117 1.83", "H113": "O104 1.05", "Si117": "O111 1.83, C126 1.89, C122 1.90, C118 1.94, N131 2.08", "N131": "H107 1.02, C132 1.47, C130 1.48, Si117 2.08"}, "bader_charges_e": {"O104": -1.51, "H107": 0.48, "O111": -1.58, "H113": 0.67, "Si117": 2.87, "N131": -1.29}, "gap_eV": {"r²SCAN+rVV10": 3.9, "HSE06-D3(BJ)": 4.69}, "dipole_e_Å": -0.33}, {"state": "the path's end", "is": "a minimum", "energy_eV": -1.1, "lengths_Å": {"H107–N131": 1.01, "Si117–O111": 1.67, "H113–O104": 1.0, "O104–H107": 4.59, "O111–H113": 1.68, "Si117–N131": 4.12}, "stiff_vibrations_per_cm": [1476, 3122, 3501], "bonded_neighbours_Å": {"O104": "H113 1.00, Si82 1.61", "H107": "N131 1.01", "O111": "Si117 1.67, Al110 1.72", "H113": "O104 1.00", "Si117": "O111 1.67, C118 1.86, C126 1.86, C122 1.87", "N131": "H107 1.01, C130 1.45, C132 1.45"}, "bader_charges_e": {"O104": -1.51, "H107": 0.41, "O111": -1.62, "H113": 0.69, "Si117": 2.9, "N131": -1.14}, "gap_eV": {"r²SCAN+rVV10": 3.78, "HSE06-D3(BJ)": 4.71}, "dipole_e_Å": -0.15}, {"state": "the surface after the step", "is": "a minimum", "lengths_Å": {"Si117–O111": 1.66, "H113–O104": 1.0, "O111–H113": 1.67}, "stiff_vibrations_per_cm": [3114], "bonded_neighbours_Å": {"O104": "H113 1.00, Si82 1.61", "O111": "Si117 1.66, Al110 1.72", "H113": "O104 1.00", "Si117": "O111 1.66, C122 1.86, C118 1.86, C126 1.87"}, "bader_charges_e": {"O104": -1.51, "O111": -1.61, "H113": 0.69, "Si117": 2.9}, "gap_eV": {"r²SCAN+rVV10": 5.39, "HSE06-D3(BJ)": 6.26}, "band_edges_from_the_vacuum_eV": {"r²SCAN+rVV10": {"highest_filled": -7.02, "lowest_empty": -1.63}, "HSE06-D3(BJ)": {"highest_filled": -7.7, "lowest_empty": -1.44}}, "dipole_e_Å": -0.1}, {"state": "the leaving gas", "is": "a molecule of C₂H₇N", "lengths_Å": {"H107–N131": 1.01}, "stiff_vibrations_per_cm": [1473, 3491], "bonded_neighbours_Å": {"H107": "N131 1.01", "N131": "H107 1.01, C130 1.45, C132 1.45"}, "bader_charges_e": {"H107": 0.4, "N131": -1.14}, "homo_lumo_gap_eV": {"r²SCAN+rVV10": 5.13, "HSE06-D3(BJ)": 5.61}}]}, "structures": {"about": "Positions in Å of the reacting groups and the atoms that hold them, with the vacuum along +z. The slab is periodic in its plane, so two bonded atoms may be printed a cell apart. The minima and saddles are r²SCAN+rVV10's.", "the path's start": "Si82 3.27 2.85 12.83; O104 2.97 2.23 14.25; H107 4.00 2.83 15.38; Al110 4.88 -1.02 15.01; O111 4.64 0.61 15.46; H113 3.96 1.06 14.91; Si117 4.35 2.30 17.71; C118 4.37 3.58 19.08; H119 3.52 4.27 19.06; H120 4.33 3.05 20.03; H121 5.29 4.18 19.09; C122 2.67 1.52 17.60; H123 2.21 1.72 16.62; H124 2.00 1.90 18.38; H125 2.75 0.44 17.70; C126 5.82 1.19 18.01; H127 6.57 1.26 17.22; H128 5.49 0.15 18.02; H129 6.29 1.44 18.96; C130 3.84 4.65 16.24; N131 4.53 3.34 16.16; C132 5.94 3.52 15.73; H133 2.81 4.49 16.57; H134 3.83 5.11 15.25; H135 4.35 5.31 16.95; H136 6.32 2.56 15.37; H137 6.55 3.87 16.57; H138 5.99 4.25 14.92", "the saddle": "Si82 3.29 2.76 12.77; O104 2.95 2.09 14.18; H107 5.12 2.79 14.95; Al110 4.82 -0.89 14.99; O111 4.68 0.76 15.44; H113 3.63 1.46 14.68; Si117 4.90 1.49 17.10; C118 4.93 2.73 18.59; H119 4.01 3.31 18.71; H120 5.00 2.09 19.48; H121 5.77 3.42 18.64; C122 3.24 0.71 17.63; H123 2.43 1.23 17.11; H124 3.05 0.81 18.70; H125 3.17 -0.34 17.35; C126 6.51 0.57 17.47; H127 7.16 0.49 16.59; H128 6.27 -0.46 17.76; H129 7.08 1.02 18.28; C130 4.52 4.34 16.11; N131 5.33 3.13 15.89; C132 6.77 3.45 15.90; H133 3.46 4.07 16.14; H134 4.69 5.06 15.30; H135 4.80 4.80 17.06; H136 7.33 2.59 15.53; H137 7.09 3.66 16.92; H138 6.98 4.31 15.27", "the path's end": "Si82 3.32 2.78 12.79; O104 2.95 2.10 14.19; H107 7.08 3.94 14.95; Al110 4.83 -1.06 15.00; O111 4.51 0.50 15.66; H113 3.57 1.52 14.71; Si117 4.56 0.99 17.25; C118 3.93 2.74 17.33; H119 2.90 2.81 16.96; H120 3.95 3.11 18.36; H121 4.57 3.38 16.72; C122 3.48 -0.14 18.27; H123 2.45 -0.14 17.88; H124 3.44 0.18 19.31; H125 3.85 -1.17 18.25; C126 6.33 0.88 17.83; H127 6.97 1.51 17.21; H128 6.69 -0.15 17.78; H129 6.44 1.22 18.87; C130 6.03 5.48 15.75; N131 6.73 4.21 15.87; C132 7.86 4.30 16.78; H133 5.23 5.40 15.02; H134 6.70 6.31 15.46; H135 5.58 5.74 16.72; H136 8.45 3.39 16.73; H137 7.49 4.41 17.81; H138 8.52 5.16 16.57"}, "notes_on_the_results": {"doubts": ["The path's start lies 0.88 eV above the adsorbed complex. No path up to it was converged, so a higher saddle may lie there. Or a much easier way may start from that complex.", "At the path's start O104–H107 parted already. No saddle was located for that, and one may lie higher.", "In the adsorbed complex, from which the barrier counts, the gas is bonded to Al110 and not to the reacting site. It binds there by 1.27 eV in r²SCAN+rVV10, so much of that value may be its release, and not the reaction's own barrier.", "The prepared hydroxide is metastable. "]}, "run_times": ["search for the lowest product with the learned potential PET-MAD and D3(BJ), 4 runs (121 to 138 atoms): 518 to 918 s each on 16 vCPUs (AMD EPYC).", "first guesses at the step's saddles with the learned potential PET-MAD and D3(BJ), 4 runs (121 to 138 atoms): 434 to 715 s each on 16 vCPUs (AMD EPYC).", "relaxations with a learned potential, and not DFT, 5 runs (116 to 138 atoms): 36 to 61 s each on one shared H100.", "checks of the proposed structures with the learned potential PET-MAD and D3(BJ), 5 runs (121 to 138 atoms): 47 to 490 s each on 8 vCPUs (AMD EPYC, Intel Xeon).", "search for the step's paths with the learned potential PET-MAD and D3(BJ) (138 atoms): 9,966 s on 16 vCPUs (AMD EPYC).", "searches for saddles and their ends with a learned potential, and not DFT, 3 runs (138 atoms): 21 to 181 s each on one shared H100.", "relaxations with the learned potential PET-MAD and D3(BJ), 2 runs (128 atoms): 115 to 326 s each on 16 vCPUs (AMD EPYC).", "single points of a molecule or a capped cluster in HSE06-D3(BJ), ωB97M-V, r²SCAN+rVV10, in a triple-zeta basis, in PySCF, 3 runs (10 to 22 atoms): 28 to 133 s each on 8 vCPUs (AMD EPYC, Intel Xeon).", "single points of a molecule or a capped cluster in HSE06-D3(BJ), ωB97M-V, r²SCAN+rVV10, in a triple-zeta basis, in PySCF, 4 runs (31 to 41 atoms): 226 to 456 s each on 16 vCPUs (Intel Xeon)."]}